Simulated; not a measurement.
{"formula": "La3Zn3SbSi2O14", "space_group": "P321", "property": "elastic stiffness", "method": {"name": "r²SCAN, from the stresses under strains of about 1% with the atoms relaxed, at 0 K", "program": "dft", "known_error": "In our tests of r²SCAN on semiconductors and insulators without moments, the bulk modulus was typically 6% from the measured one (167 crystals), and the shear modulus 4%, mostly too high (57)."}, "notes": ["The constants are the independent ones, in Voigt's notation, with x along a and y in the plane of a and b.", "The first three moduli are a polycrystal's, as Hill's means of Reuss's and Voigt's bounds, and they give the sound speeds and the Debye temperature. The hydrostatic bulk modulus is a single crystal's, in the limit of zero pressure. The minimum conductivity is Cahill's estimate of what vibrations alone would carry in the same solid fully disordered, at high temperature, and isn't the crystal's.", "An elastically stable crystal can still have unstable vibrations.", "The values leave out spin–orbit coupling.", "The remaining notes are on the crystal's structure and ground state.", "The gap in r²SCAN is typically 20 to 30% too narrow, by our tests."], "values": {"bulk_modulus_GPa": 120, "shear_modulus_GPa": 41.4, "young_modulus_GPa": 111, "poisson_ratio": 0.35, "elastically_stable": true, "elastic_constants_GPa": {"C11": 159, "C12": 88.1, "C13": 94.3, "C33": 229, "C44": 42.4, "C14": 3.6}, "density_g_per_cm3": 5.51, "hydrostatic_bulk_modulus_GPa": 118, "bulk_modulus_bounds_GPa": [118, 122], "shear_modulus_bounds_GPa": [40.6, 42.1], "universal_anisotropy_index": 0.22, "bulk_over_shear_modulus": 2.91, "young_moduli_along_x_y_z_GPa": [99.7, 99.7, 157], "linear_compressibilities_along_x_y_z_per_TPa": [3.46, 3.46, 1.51], "longitudinal_sound_speed_km_per_s": 5.64, "transverse_sound_speed_km_per_s": 2.74, "mean_sound_speed_km_per_s": 3.08, "debye_temperature_K": 387, "minimum_lattice_thermal_conductivity_W_per_m_K": 1.1}, "structure": {"cell": {"a": 8.27, "c": 5.162}, "sites": [["La", "3e", 0.4244, 0, 0], ["Zn", "3f", 0.7575, 0, 0.5], ["Sb", "1a", 0, 0, 0], ["Si", "2d", "1/3", "2/3", 0.5578], ["O", "2d", "1/3", "2/3", 0.243], ["O", "6g", 0.0876, 0.2271, 0.2176], ["O", "6g", 0.1618, 0.682, 0.691]], "relaxed_in": "r²SCAN", "starting_structure": "a calculated one from the Open Quantum Materials Database"}, "ground_state": {"method": "r²SCAN", "program": "dft", "energy_above_hull_meV_per_atom": 2, "magnetic_order": "none"}, "run_times": {"this_property": ["r²SCAN relaxation in a fixed cell for the elastic constants, 5 runs (23 atoms, 72 k-points): from 11 s (2 steps) to 36 s (5 steps) on 16 vCPUs, summing to 2.3 min."]}}